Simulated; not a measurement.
{"formula": "Fe2NiPt3", "space_group": "P4/mmm", "property": "electric field gradients and quadrupole couplings", "method": {"name": "r²SCAN", "program": "our DFT code", "known_error": "These runs use our DFT code's usual PAW data, as the ground state did."}, "notes": ["The gradients are for atoms at rest. Vzz is the tensor's principal value of largest size. A coupling is the size of eQVzz/h, for the isotope's tabulated quadrupole moment Q (Stone, IAEA, INDC(NDS)-0833, 2021). A site's number counts its element's sites in the structure's order.", "Spin–orbit coupling is left out, which can move the gradients at and beside Pt. In our tests it moved some heavy elements' by next to nothing, and Bi's in Bi₂Se₃ by over half.", "The gradients are those of the magnetic state, whose order, uneven filling of the orbitals or slight distortion can give a site a gradient or an asymmetry that the structure's symmetry forbids. Where it makes a site's atoms differ, the largest is given. An NQR line leaves out the hyperfine field of that order, which would split it.", "The remaining notes are on the crystal's structure and ground state.", "r²SCAN puts the magnetic metals Cr, Fe and Co too low in energy beside many of their compounds, so one that has been made can seem unstable, most of all where that element is among its competing phases.", "r²SCAN can give a metal moments that are too large, or that the real one lacks, and can choose the wrong order."], "caution": "Some of these results are doubtful; see the notes after them.", "values": {"sites": {"Fe": {"Vzz_1e21_V_per_m2": 2.28, "asymmetry": 0.0}, "Ni": {"Vzz_1e21_V_per_m2": 0.38, "asymmetry": 0.0, "isotope": "61Ni", "quadrupole_coupling_size_MHz": 1.48, "highest_NQR_line_MHz": 0.738}, "Pt1": {"Vzz_1e21_V_per_m2": 6.86, "asymmetry": 0.0, "Vzz_axis": "along c"}, "Pt2": {"Vzz_1e21_V_per_m2": 8.46, "asymmetry": 0.0, "Vzz_axis": "along c"}}}, "structure": {"cell": {"a": 2.718, "c": 11.081}, "sites": [["Fe", "2g", 0, 0, 0.331], ["Ni", "1a", 0, 0, 0], ["Pt", "1d", 0.5, 0.5, 0.5], ["Pt", "2h", 0.5, 0.5, 0.1631]], "relaxed_in": "r²SCAN", "starting_structure": "a calculated one from the Alexandria database"}, "ground_state": {"method": "r²SCAN", "program": "our DFT code", "energy_above_hull_meV_per_atom": 51, "magnetic_order": "ferromagnetic"}, "notes_on_the_results": {"notes": ["By Löwdin's projections in our DFT code, Pt1's d orbitals hold 9.05 electrons, and dxy + dx²−y² − (dxz + dyz)/2 − dz² is −0.06, with z along the axis of Vzz; Pt2's d orbitals hold 9.05 electrons, and dxy + dx²−y² − (dxz + dyz)/2 − dz² is −0.06, with z along the axis of Vzz. These counts move charge from anions to cations, so they compare only between sites with like neighbours, and to about 0.03 electron. A positive imbalance makes Vzz more positive, but uneven p orbitals, which aren't counted, often outweigh it.", "The gradient at Pt1 and Pt2 is what is left of large parts that cancel.", "The gradient at Ni is less sure than the known error says. In our repeats of gradients over 0.3 × 10²¹ V/m² that passed our other checks, our DFT code's and VASP's sizes differed by over a quarter at 17 of 48 sites of Ni, against 4% of the sites of most other elements.", "At Fe and Ni, a coarser mesh of k-points may change the gradient by up to a quarter, or by 0.04 × 10²¹ V/m² where it is small.", "We haven't compared a gradient at Pt1 and Pt2 with measurement, so the known error doesn't cover it.", "The remaining notes are on the crystal's structure and ground state.", "Another structure of this formula, one from Alexandria in space group Cmmm, lies 43 meV per atom below the crystal."]}, "run_times": {"this_property": ["Our DFT code, r²SCAN single point with electric field gradients (6 atoms, 4,840 k-points, spin-polarised): 35 s on 16 vCPUs (Intel Xeon).", "Our DFT code, r²SCAN single point with electric field gradients on a coarser k-mesh as a check, 3 runs (6 atoms, 2,312 k-points, spin-polarised): 75 s to 2.8 min each on 4 vCPUs (Intel Xeon), summing to 5.8 min.", "Our DFT code, r²SCAN search for the lowest filling of the orbitals with electric field gradients on a coarser k-mesh as a check (6 atoms, 2,312 k-points, spin-polarised): 3.1 min on 4 vCPUs (Intel Xeon).", "Our DFT code, r²SCAN single point (6 atoms, 1,296 k-points, spin-polarised): 84 s on 4 vCPUs (AMD EPYC).", "Together these used 51 vCPU-minutes."]}}